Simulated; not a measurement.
{"formula": "Ag3PO4", "space_group": "C2/c", "property": "surface energy and band edges", "of": {"face": "(1 0 -1)", "termination": "half a plane of Ag, with O at 0.93 Å beneath it as cut"}, "method": {"name": "r²SCAN on a slab, with HSE06 for the band edges that are marked so", "program": "dft", "known_error": "In our tests on ten faces, ionisation energies were on average 0.4 eV off in HSE06 and 0.8 in r²SCAN, and up to 1.1 and 1.7 too low (MgO), and seven faces' affinities 0.3 and 0.4 eV off on average, and up to 0.9 and 1.2; the surface energy is untested."}, "notes": ["The cut leaves half of one plane on each side, and a face that ends in a whole plane can have very different values.", "The cut breaks 15.3 Ag–O (2.32 to 2.52 Å) bonds per nm², besides 7.7 Ag–Ag (3.07 to 3.18 Å) contacts, for the two new faces together.", "The slab is bare and stoichiometric. A learned potential (PET-OMat) chose its cut and starting positions, from which r²SCAN relaxed it, with its middle held. A reconstruction may have been missed.", "The remaining notes are on the crystal's structure and ground state.", "r²SCAN puts Cu's and Ag's filled d levels too high, so such a compound's gap is typically 0.8 to 1.5 eV too narrow, and can close."], "values": {"surface_energy_J_per_m2": 0.5, "ionisation_energy_eV": 5.14, "electron_affinity_eV": 4.37, "ionisation_energy_hse06_eV": 5.79, "electron_affinity_hse06_eV": 4.01, "gap_at_face_eV": 0.76, "tensile_surface_stress_averaged_over_directions_N_per_m": 0.1, "outer_atoms_move_out_from_slab_middle_A": {"Ag": -0.54}}, "structure": {"cell": {"a": 9.996, "b": 4.942, "c": 9.988, "beta": 116.16}, "sites": [["Ag", "4a", 0, 0, 0], ["Ag", "8f", 0.2369, 0.447, 0.0955], ["P", "4e", 0, 0.5084, 0.25], ["O", "8f", 0.084, 0.3278, 0.389], ["O", "8f", 0.1124, 0.312, 0.7224]], "relaxed_in": "r²SCAN", "starting_structure": "a guess, made by putting other elements into another crystal's structure, and relaxing or resizing it with learned potentials", "slab": {"atoms": 80, "thickness_A": 21.2, "surface_cell": {"a": 4.94, "b": 10.57, "gamma": 90.0}}}, "ground_state": {"method": "r²SCAN", "program": "dft", "energy_above_hull_meV_per_atom": 0, "magnetic_order": "none"}, "notes_on_the_results": {"notes": ["Another cut of this face gives 0.48 J/m², as the mean of its two sides."]}, "run_times": {"this_property": ["The learned potential PET-OMat, first guess at the structure, which DFT may not use (16 atoms): 11 s on 4 vCPUs (AMD EPYC).", "The learned potential PET-OMat, screening and relaxations of candidate slabs, 3 runs (at most 128 atoms): from 1.9 min (1 face) to 12 min (15 faces) on 16 vCPUs (Intel Xeon), summing to 17 min.", "r²SCAN relaxation in a fixed cell, 8 runs (cell with vacuum): from 48 s (48 atoms, 15 k-points, 8 steps) to 8.6 min (160 atoms, 9 k-points, 8 steps) on 16 vCPUs (AMD EPYC), summing to 22 min.", "r²SCAN single point, 16 runs: from 15 s (32 atoms, 72 k-points) to 4.0 min (160 atoms, 9 k-points, cell with vacuum) on 16 vCPUs (AMD EPYC), summing to 20 min.", "r²SCAN single point (16 atoms, 144 k-points): 30 s on 4 vCPUs (AMD EPYC).", "r²SCAN single point with band energies, 4 runs (cell with vacuum): from 2.3 min (80 atoms, 18 k-points, bands at 18 k-points) to 7.7 min (160 atoms, 9 k-points, bands at 14 k-points) on 16 vCPUs (AMD EPYC), summing to 19 min.", "r²SCAN single point with band energies, 2 runs (16 atoms, bands at 1 k-point): 12 s (64 k-points) and 15 s (98 k-points) on 4 vCPUs (AMD EPYC).", "HSE06 single point with band energies (16 atoms, 64 k-points, bands at 1 k-point): 22 s on 16 vCPUs (AMD EPYC).", "HSE06 single point, 4 runs (cell with vacuum): from 1.8 min (64 atoms, 6 k-points) to 3.8 min (96 atoms, 4 k-points) on 16 vCPUs (AMD EPYC), summing to 12 min.", "Together these used 24 vCPU-hours.", "These runs were for 4 cuts of its faces together."]}}